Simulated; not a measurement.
{"subject": "Diffusion of one Ge adatom on Al(110)", "series": ["Adatoms on Al(110), in which the adatom changes", "Ge adatoms on metals' fcc (110) faces, in which the substrate's metal changes"], "substrate": "The cell has Al₈₄ and one adatom, in 11.28 × 11.97 Å at 90°, and is 24.0 Å high. It was cut from the fcc crystal (a = 3.990 Å in r²SCAN+rVV10), with close-packed rows along x, and its lowest 36 atoms are held. The clean slab was relaxed in each semilocal method, also from one random shake, which found nothing lower by over 0.02 eV. No other reconstruction was tried, whatever the real face does.", "method": {"r²SCAN+rVV10": "Plane-wave PAW in the DFT code, with a cutoff of 450 eV (the middle of a smooth one), 3 × 3 k-points centred on Γ, Gaussian smearing of 0.15 eV extrapolated to zero, and a dipole correction. Sites and saddles were run without spin, unless a test of each found a lower magnetic state. Each site and saddle is converged to 0.03 eV/Å on DFT's own forces, and each saddle's DFT curvature along its path is negative or nearly zero, unless a doubt says otherwise. Forces had an SCF tolerance of 1e-6 eV an atom, which is looser than the default. Each energy had the default, and the program's search for lower electronic states.", "PBEsol": "Converged in the same way at its own lattice constant (+0.6%), with a cutoff of 420 eV. Its points began at r²SCAN+rVV10's, and it had no search of its own for other sites or paths.", "RPBE": "Converged in the same way at its own lattice constant (+1.9%), with a cutoff of 420 eV. Its points began at r²SCAN+rVV10's, and it had no search of its own for other sites or paths.", "search": "The learned potential PET-MAD-S v1.6.0, corrected to this case's 37 r²SCAN+rVV10 points, proposed the structures. From 7 unlike places it found 1 site and traced 2 paths between sites, and 2 exchanges with one surface atom, of which DFT followed the lowest if it came within about 0.6 eV of the hops. Every energy here is DFT's, but which sites a saddle joins, and the stability of each point in other directions, rest on that corrected potential.", "left_out": "The energies have no zero-point or thermal part, and no spin–orbit coupling. The cell is neutral, and the surface has no defects but those named."}, "known_errors": ["Against 87 measured barriers on flat faces, mostly of metals, r²SCAN+rVV10's median error is 26% (0.08 eV), more often too high than too low, which misses our mark of 20%. Between cases that share an adatom or a substrate and differ by over 0.1 eV, it has the right order in 169 of 186 pairs, with a mean error of 47% of the mean difference. The measurements have errors too, and those of different laboratories sometimes differ severalfold. On the 67 that all three have, the median errors are 25% in r²SCAN+rVV10, 26% in PBEsol and 19% in RPBE.", "Against 26 measured adsorption energies of metal atoms, nearly all on metals, r²SCAN+rVV10's median error is 26% (0.53 eV; always guessing the measured median gives 15%), and it binds too strongly in 21. That misses our mark of 10%.", "A harder search from other starts, begun on another potential, was made for 24 random cases of this sort. It changed none of 31 barriers by over 0.03 eV, and 2 more had a value in only one of the searches. Rearranged structures are only met by chance, and it met one over 0.1 eV below the usual search's lowest in 1 of those cases. In one its lowest site was 1.6 eV (20%) higher.", "In 15 random cases on flat metals, two more layers with a finer k-mesh and more vacuum changed barriers by a mean of 0.01 eV (2% of their mean size) and at most 0.03 eV, and adsorption energies by a mean of 0.04 eV (1% or less of their mean size) and at most 0.14 eV. In 1 case the larger cell gave no barrier. In one more the two cells' lowest sites were unlike structures, 2.8 eV apart.", "In 11 random cases on flat metals, a wider cell changed barriers by a mean of 0.01 eV (3% of their mean size) and at most 0.07 eV, and adsorption energies by a mean of 0.04 eV (1% of their mean size) and at most 0.11 eV. In one more the two cells' lowest sites were unlike structures, 1.1 eV apart."], "meanings": "An adsorption energy is from the clean slab and the free atom, and is negative where the atom binds. A barrier for hopping is the highest saddle on the lowest route that was found from the adatom's lowest site to a copy of it, less that site's energy. A structure counts as rearranged, and not as a site, if an atom of the slab has left its place, or if the adatom lies over 2 Å below where it would touch the slab from above (by covalent radii). In an exchange the adatom takes a surface atom's place, and that atom becomes the adatom. Its barrier also counts from the lowest site.", "doubts": ["Some of these results are doubtful; see the notes after them."], "energies_eV": {"barrier for hopping, in the easiest direction": {"r²SCAN+rVV10": 0.745, "PBEsol": 0.691, "RPBE": 0.658}, "barrier for hopping, in any other direction": {"r²SCAN+rVV10": 0.914, "PBEsol": 0.899, "RPBE": 0.72}, "barrier for exchange with a surface atom": {"r²SCAN+rVV10": 0.938, "PBEsol": 0.829, "RPBE": 0.795}, "adsorption energy": {"r²SCAN+rVV10": -4.614, "PBEsol": -4.799, "RPBE": -3.984}}, "agreement_between_methods": ["The barrier for hopping spans 0.087 eV among these 3 methods, or 12% of their mean size.", "The adsorption energy spans 0.815 eV among these 3 methods, or 18% of their mean size.", "Of the easiest hop and exchange, the easiest hop is lower in r²SCAN+rVV10, PBEsol and RPBE.", "They agree on the sign of each energy that more than one of them gives."], "rates_per_second": {"about": "At 25, 100, 250 and 400 °C, for crossing one copy of that saddle from the site that its barrier counts from, by transition-state theory with no tunnelling or recrossing. Every method takes r²SCAN+rVV10's prefactors, which treat the adatom alone, on a held slab, as a quantum harmonic oscillator. The prefactors haven't been checked against measurements, and an error of 0.1 eV in a barrier changes a rate 49-fold at 25 °C and 5.6-fold at 400 °C.", "hopping, in the easiest direction": {"prefactor": "2.3e12, 2.3e12, 2.3e12, 2.3e12 (from vibrations of 3.3, 3.5 and 4.2 THz at the site, and 4.0 and 5.1 THz across the saddle)", "r²SCAN+rVV10": "5.9e-1, 2.0e2, 1.5e5, 6.2e6", "PBEsol": "4.9e0, 1.1e3, 5.1e5, 1.6e7", "RPBE": "1.8e1, 3.0e3, 1.1e6, 2.8e7", "fastest_over_slowest": "30, 15, 6.9, 4.5"}, "hopping, in any other direction": {"prefactor": "1.7e12, 1.7e12, 1.7e12, 1.7e12 (from vibrations of 3.3, 3.5 and 4.2 THz at the site, and 4.7 and 5.9 THz across the saddle)", "r²SCAN+rVV10": "6.0e-4, 7.7e-1, 2.7e3, 2.5e5", "PBEsol": "1.1e-3, 1.2e0, 3.7e3, 3.2e5", "RPBE": "1.1e0, 3.2e2, 2.0e5, 7.0e6", "fastest_over_slowest": "1.9e3, 4.2e2, 74, 28"}, "exchange with a surface atom": {"prefactor": "2.3e12, 2.3e12, 2.3e12, 2.3e12 (assumed to be that for hopping in the easiest direction, so these rates may be tenfold off or more)", "r²SCAN+rVV10": "3.2e-4, 5.0e-1, 2.1e3, 2.2e5", "PBEsol": "2.3e-2, 1.5e1, 2.4e4, 1.4e6", "RPBE": "8.5e-2, 4.3e1, 5.1e4, 2.6e6", "fastest_over_slowest": "2.6e2, 85, 24, 12"}}, "routes_in_r²SCAN+rVV10": {"barrier for hopping, in the easiest direction": "The route runs along the close-packed rows. On the corrected potential the route has 1 move, of 2.8 Å, and advances by (-2.8, 0.0) Å.", "barrier for hopping, in any other direction": "The route runs across the close-packed rows. On the corrected potential the route has 1 move, of 4.0 Å, and advances by (0.0, -4.0) Å.", "barrier for exchange with a surface atom": "On the corrected potential the Al atom that is pushed out ends 4.8 Å from where the adatom was, across the close-packed rows."}, "sites_and_saddles_in_r²SCAN+rVV10": {"lowest site": {"place": "a hollow of the trough", "nearest_neighbours_A": "4 Al at 2.66, 1 Al at 2.67", "height_over_the_clean_slab's_outermost_atom_A": 1.28, "most_displaced_atom_of_the_slab": "Al, by 0.18 Å", "adatom's_Bader_charge_e": -1.53, "adatom's_Hirshfeld_moment_muB": 0.0, "change_in_the_work_function_eV": 0.15, "atoms_around_the_adatom_A": "Ge 0.00 0.00 0.00; Al -1.48 1.86 -1.20; Al 1.48 1.86 -1.20; Al -1.48 -1.87 -1.20; Al 1.48 -1.86 -1.20; Al 0.00 0.00 -2.67; Al -2.88 0.00 -2.68; Al 2.88 0.00 -2.68"}, "saddle of the hop in the easiest direction": {"energy_over_the_lowest_site_eV": 0.745, "place": "a long bridge, in the trough", "nearest_neighbours_A": "2 Al at 2.48, 1 Al at 2.82, 1 Al at 2.83", "height_over_the_clean_slab's_outermost_atom_A": 1.28, "most_displaced_atom_of_the_slab": "Al, by 0.17 Å", "adatom's_Bader_charge_e": -1.3, "adatom's_Hirshfeld_moment_muB": 0.0, "change_in_the_work_function_eV": 0.14, "adatom's_rough_share_of_the_motion_along_the_path": 0.92, "atoms_around_the_adatom_A": "Ge 0.00 0.00 0.00; Al -0.01 2.15 -1.24; Al -0.01 -2.15 -1.24; Al 1.39 0.00 -2.46; Al -1.40 0.00 -2.46; Al 2.86 2.04 -1.27; Al 2.86 -2.03 -1.27; Al -2.87 -2.04 -1.27; Al -2.87 2.04 -1.27"}, "saddle of the hop in another direction": {"energy_over_the_lowest_site_eV": 0.914, "place": "a short bridge, on a row", "nearest_neighbours_A": "2 Al at 2.39", "height_over_the_clean_slab's_outermost_atom_A": 1.57, "most_displaced_atom_of_the_slab": "Al, by 0.43 Å", "adatom's_Hirshfeld_moment_muB": 0.0, "change_in_the_work_function_eV": 0.16, "adatom's_rough_share_of_the_motion_along_the_path": 0.89, "atoms_around_the_adatom_A": "Ge 0.00 0.00 0.00; Al 1.84 0.00 -1.53; Al -1.84 0.00 -1.53; Al 0.00 1.81 -2.50; Al 0.00 -1.81 -2.50; Al 1.40 0.00 -4.29; Al -1.40 0.00 -4.29; Al 1.42 -3.98 -1.57; Al -1.42 -3.98 -1.57; Al 1.42 3.99 -1.57; Al -1.42 3.99 -1.57"}, "saddle of the exchange": {"energy_over_the_lowest_site_eV": 0.938, "nearest_neighbours_A": "1 Al at 2.56, 1 Al at 2.57, 1 Al at 2.61, 1 Al at 2.89", "height_over_the_clean_slab's_outermost_atom_A": 0.77, "most_displaced_atom_of_the_slab": "Al, by 1.81 Å, with its neighbours 1 Ge at 2.57, 1 Al at 2.66, 1 Al at 2.67, 1 Al at 2.72, 1 Al at 2.94 Å", "adatom's_Bader_charge_e": -1.28, "adatom's_Hirshfeld_moment_muB": 0.0, "change_in_the_work_function_eV": 0.16, "adatom's_rough_share_of_the_motion_along_the_path": 0.52, "atoms_around_the_adatom_A": "Ge 0.00 0.00 0.00; Al 2.35 -0.73 -0.71; Al -1.33 -2.19 0.21; Al 0.86 1.12 -2.19; Al -1.95 0.95 -1.90; Al -0.55 3.00 -0.69; Al 0.68 -2.63 -1.89; Al -0.63 -0.85 -3.59; Al -3.55 -1.03 -0.70; Al 2.25 3.12 -0.79"}, "end of the exchange": {"nearest_neighbours_A": "1 Al at 2.69, 1 Al at 2.73, 1 Al at 2.76, 1 Al at 2.78, 1 Al at 2.82, 1 Al at 2.85, 1 Al at 2.86, 1 Al at 3.05", "height_over_the_clean_slab's_outermost_atom_A": 0.11, "most_displaced_atom_of_the_slab": "Al, by 2.74 Å, with its neighbours 1 Ge at 2.69, 1 Al at 2.70, 1 Al at 2.71, 1 Al at 2.74, 1 Al at 2.77 Å", "place": "in the place of the atom that it pushed out", "adatom's_Bader_charge_e": -1.17, "adatom's_Hirshfeld_moment_muB": 0.0, "change_in_the_work_function_eV": 0.16, "atoms_around_the_adatom_A": "Ge 0.00 0.00 0.00; Al -1.48 -1.85 1.27; Al 1.33 -1.89 -1.44; Al 2.76 0.08 -0.14; Al -1.52 1.97 -1.24; Al 1.32 2.07 -1.38; Al -1.53 -1.89 -1.47; Al -0.10 0.09 -2.85; Al -3.05 -0.04 0.02; Al -0.09 -3.80 0.01; Al 2.71 0.10 -2.90; Al -0.11 4.08 -0.11; Al -2.93 0.08 -2.84"}}, "clean_surface": {"work_function_eV": {"r²SCAN+rVV10": 4.03, "PBEsol": 4.01, "RPBE": 3.91}}, "free_atom": {"moment_muB": {"r²SCAN+rVV10": 2.0, "PBEsol": 2.0, "RPBE": 2.0}}, "notes_on_the_results": {"doubts": ["The search in r²SCAN+rVV10 ended with a site or path that DFT hadn't converged and that might change a barrier."]}, "run_times": ["r²SCAN+rVV10 relaxation of a bulk metal in the DFT code (1 atoms): 7 s on 8 vCPUs (AMD EPYC).", "r²SCAN+rVV10 relaxation of a clean slab (84 atoms): 137 s on 16 vCPUs (AMD EPYC).", "search for sites and paths on the learned potential PET-MAD-S v1.6.0 (85 atoms): 192 s on 8 vCPUs (Intel Xeon).", "r²SCAN+rVV10 single points that steer the search in the DFT code, 4 runs (85 atoms): 11 to 14 s each on one H100.", "search for sites and paths on the learned potential PET-MAD-S v1.6.0, corrected to the DFT points so far, 4 runs (85 atoms): 206 to 530 s each on 8 vCPUs (AMD EPYC, Intel Xeon).", "r²SCAN+rVV10 points that settle a minimum, and its search for lower states, in the DFT code, 2 runs (85 atoms): 33 to 40 s each on one H100.", "r²SCAN+rVV10 points that settle a saddle, and its search for lower states, in the DFT code, 6 runs (85 atoms): 29 to 75 s each on one H100.", "r²SCAN+rVV10 single point of a clean slab, with the search for lower states, in the DFT code (84 atoms): 140 s on 16 vCPUs (AMD EPYC).", "r²SCAN+rVV10 states of a free atom in the DFT code (1 atoms): 199 s on 8 vCPUs (Intel Xeon).", "r²SCAN+rVV10 single points for the adatom's vibrations in the DFT code, 3 runs (85 atoms): 17 to 22 s each on one H100.", "PBEsol relaxation of a bulk metal in the DFT code (1 atoms): 5 s on 8 vCPUs (AMD EPYC).", "PBEsol relaxation of a clean slab, 2 runs (84 atoms): 12 to 55 s each on 16 vCPUs (AMD EPYC).", "PBEsol single point of a clean slab, with the search for lower states, in the DFT code (84 atoms): 99 s on 16 vCPUs (AMD EPYC).", "PBEsol states of a free atom in the DFT code (1 atoms): 44 s on 8 vCPUs (Intel Xeon).", "PBEsol points that settle a minimum, and its search for lower states, in the DFT code (85 atoms): 21 s on one H100.", "PBEsol points that settle a saddle, and its search for lower states, in the DFT code, 3 runs (85 atoms): 24 to 57 s each on one H100.", "RPBE relaxation of a bulk metal in the DFT code (1 atoms): 6 s on 8 vCPUs (AMD EPYC).", "RPBE relaxation of a clean slab, 2 runs (84 atoms): 13 to 66 s each on 16 vCPUs (AMD EPYC).", "RPBE single point of a clean slab, with the search for lower states, in the DFT code (84 atoms): 122 s on 16 vCPUs (AMD EPYC).", "RPBE states of a free atom in the DFT code (1 atoms): 73 s on 8 vCPUs (AMD EPYC 9755).", "RPBE points that settle a minimum, and its search for lower states, in the DFT code (85 atoms): 22 s on one H100.", "RPBE points that settle a saddle, and its search for lower states, in the DFT code, 3 runs (85 atoms): 26 to 33 s each on one H100."]}